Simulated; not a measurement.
{"series": "Ions by the loss of Cp from MoCpBrₙ, in the gas", "what_changes": "the number of Br ligands, n", "about": "These values are gathered from the members' own records, and the series may have further members that aren't given here. A pair of members is compared in the methods that have both. The methods disagree on it if two put it in opposite orders, each by more than any stated margin, and it's otherwise too close to tell if one is within that margin. Signs are counted likewise. A percentage is null where the mean size is within the margin. Agreement between methods doesn't show that they're right.", "quantities": [{"quantity": "the threshold at 0 K of dissociative attachment, with the electron on what is lost, in eV", "methods_and_checks": ["A threshold is the least energy that an electron has to bring for the parts at rest, with no barrier or resonance calculated, and a negative one means that the step gives out energy. Single points in PySCF, in a triple-zeta basis with diffuse functions (quadruple zeta for CCSD(T)), on ωB97X-D3(BJ) structures, with a shared spin–orbit shift and, unless the value is vertical, zero-point energy. A member may never have been made. Each ion has the lowest form that any start reached. Other isomers weren't searched for, and may lie lower. Thresholds of attachment aren't checked against measurements."], "members": [{"member": "e⁻ + MoCp → Mo + Cp⁻", "ωB97M-V": 0.59, "PBE0-D3(BJ)": 0.47, "r²SCAN-D4": 0.41, "B2GP-PLYP-D3(BJ)": 0.65, "CCSD(T)": 0.54}, {"member": "e⁻ + MoCpBr → MoBr + Cp⁻", "ωB97M-V": 2.0, "PBE0-D3(BJ)": 1.95, "r²SCAN-D4": 1.86, "B2GP-PLYP-D3(BJ)": 2.24, "CCSD(T)": 2.18}, {"member": "e⁻ + MoCpBr2 → MoBr2 + Cp⁻", "ωB97M-V": 2.06, "PBE0-D3(BJ)": 2.06, "r²SCAN-D4": 2.02, "B2GP-PLYP-D3(BJ)": 2.19, "CCSD(T)": 2.21}], "agreement": {"margin": 0.05, "all methods": {"on_each_member's_sign": {"agree": 3, "disagree": 0}, "on_each_pair's_order": {"agree": 2, "disagree": 0, "too_close_to_tell": 1}}, "PBE0-D3(BJ) against ωB97M-V": {"on_each_member's_sign": {"agree": 3, "disagree": 0}, "on_each_pair's_order": {"agree": 3, "disagree": 0}, "mean_difference": -0.0567, "mean_absolute_difference_as_percent_of_the_mean_size": 3.7, "mean_absolute_difference_in_changes_between_members_as_percent_of_their_mean_size": 8.2}, "r²SCAN-D4 against ωB97M-V": {"on_each_member's_sign": {"agree": 3, "disagree": 0}, "on_each_pair's_order": {"agree": 3, "disagree": 0}, "mean_difference": -0.12, "mean_absolute_difference_as_percent_of_the_mean_size": 7.7, "mean_absolute_difference_in_changes_between_members_as_percent_of_their_mean_size": 9.5}, "B2GP-PLYP-D3(BJ) against ωB97M-V": {"on_each_member's_sign": {"agree": 3, "disagree": 0}, "on_each_pair's_order": {"agree": 2, "disagree": 0, "too_close_to_tell": 1}, "mean_difference": 0.143, "mean_absolute_difference_as_percent_of_the_mean_size": 9.2, "mean_absolute_difference_in_changes_between_members_as_percent_of_their_mean_size": 12.2}, "CCSD(T) against ωB97M-V": {"on_each_member's_sign": {"agree": 3, "disagree": 0}, "on_each_pair's_order": {"agree": 2, "disagree": 0, "too_close_to_tell": 1}, "mean_difference": 0.0933, "mean_absolute_difference_as_percent_of_the_mean_size": 8.2, "mean_absolute_difference_in_changes_between_members_as_percent_of_their_mean_size": 15.6}}}, {"quantity": "the threshold at 0 K of dissociative ionisation, in eV", "methods_and_checks": ["A threshold is the least energy that an electron has to bring for the parts at rest, with no barrier or resonance calculated, and a negative one means that the step gives out energy. Single points in PySCF, in a triple-zeta basis with diffuse functions (quadruple zeta for CCSD(T)), on ωB97X-D3(BJ) structures, with a shared spin–orbit shift and, unless the value is vertical, zero-point energy. A member may never have been made. Each ion has the lowest form that any start reached. Other isomers weren't searched for, and may lie lower. The check that follows covers only the members that are marked as within it. On 16 measured thresholds of dissociative ionisation (of halomethanes, three hydrides and three carbonyls), ωB97M-V is off by a mean of 0.25 eV (2.1%), which passes the limit of 3% that was set beforehand, as do its trends."], "members": [{"member": "e⁻ + MoCp → Mo⁺ + Cp + 2 e⁻", "ωB97M-V": 9.29, "PBE0-D3(BJ)": 9.4, "r²SCAN-D4": 9.57, "B2GP-PLYP-D3(BJ)": 9.45, "CCSD(T)": 9.44}, {"member": "e⁻ + MoCpBr → MoBr⁺ + Cp + 2 e⁻", "note": "ωB97M-V is 0.36 eV from CCSD(T) for this value, so the main value is unsure.", "ωB97M-V": 11.73, "PBE0-D3(BJ)": 11.77, "r²SCAN-D4": 11.79, "B2GP-PLYP-D3(BJ)": 12.06, "CCSD(T)": 12.09}, {"member": "e⁻ + MoCpBr2 → MoBr2⁺ + Cp + 2 e⁻", "ωB97M-V": 12.39, "PBE0-D3(BJ)": 12.22, "r²SCAN-D4": 12.01, "B2GP-PLYP-D3(BJ)": 12.34, "CCSD(T)": 12.45}], "agreement": {"margin": 0.05, "all methods": {"on_each_member's_sign": {"agree": 3, "disagree": 0}, "on_each_pair's_order": {"agree": 3, "disagree": 0}}, "PBE0-D3(BJ) against ωB97M-V": {"on_each_member's_sign": {"agree": 3, "disagree": 0}, "on_each_pair's_order": {"agree": 3, "disagree": 0}, "mean_difference": -0.00667, "mean_absolute_difference_as_percent_of_the_mean_size": 1.0, "mean_absolute_difference_in_changes_between_members_as_percent_of_their_mean_size": 9.0}, "r²SCAN-D4 against ωB97M-V": {"on_each_member's_sign": {"agree": 3, "disagree": 0}, "on_each_pair's_order": {"agree": 3, "disagree": 0}, "mean_difference": -0.0133, "mean_absolute_difference_as_percent_of_the_mean_size": 2.2, "mean_absolute_difference_in_changes_between_members_as_percent_of_their_mean_size": 21.3}, "B2GP-PLYP-D3(BJ) against ωB97M-V": {"on_each_member's_sign": {"agree": 3, "disagree": 0}, "on_each_pair's_order": {"agree": 3, "disagree": 0}, "mean_difference": 0.147, "mean_absolute_difference_as_percent_of_the_mean_size": 1.6, "mean_absolute_difference_in_changes_between_members_as_percent_of_their_mean_size": 12.3}, "CCSD(T) against ωB97M-V": {"on_each_member's_sign": {"agree": 3, "disagree": 0}, "on_each_pair's_order": {"agree": 3, "disagree": 0}, "mean_difference": 0.19, "mean_absolute_difference_as_percent_of_the_mean_size": 1.7, "mean_absolute_difference_in_changes_between_members_as_percent_of_their_mean_size": 9.7}}}, {"quantity": "the threshold at 0 K of dissociative attachment, with the electron on what remains, in eV", "methods_and_checks": ["A threshold is the least energy that an electron has to bring for the parts at rest, with no barrier or resonance calculated, and a negative one means that the step gives out energy. Single points in PySCF, in a triple-zeta basis with diffuse functions (quadruple zeta for CCSD(T)), on ωB97X-D3(BJ) structures, with a shared spin–orbit shift and, unless the value is vertical, zero-point energy. A member may never have been made. Each ion has the lowest form that any start reached. Other isomers weren't searched for, and may lie lower. Thresholds of attachment aren't checked against measurements."], "members": [{"member": "e⁻ + MoCp → Mo⁻ + Cp", "ωB97M-V": 1.76, "PBE0-D3(BJ)": 1.86, "r²SCAN-D4": 1.77, "B2GP-PLYP-D3(BJ)": 1.92, "CCSD(T)": 1.66}, {"member": "e⁻ + MoCpBr → MoBr⁻ + Cp", "ωB97M-V": 2.54, "PBE0-D3(BJ)": 2.42, "r²SCAN-D4": 2.25, "B2GP-PLYP-D3(BJ)": 2.88, "CCSD(T)": 2.63}, {"member": "e⁻ + MoCpBr2 → MoBr2⁻ + Cp", "ωB97M-V": 1.26, "PBE0-D3(BJ)": 1.21, "r²SCAN-D4": 1.17, "B2GP-PLYP-D3(BJ)": 1.46, "CCSD(T)": 1.34}], "agreement": {"margin": 0.05, "all methods": {"on_each_member's_sign": {"agree": 3, "disagree": 0}, "on_each_pair's_order": {"agree": 3, "disagree": 0}}, "PBE0-D3(BJ) against ωB97M-V": {"on_each_member's_sign": {"agree": 3, "disagree": 0}, "on_each_pair's_order": {"agree": 3, "disagree": 0}, "mean_difference": -0.0233, "mean_absolute_difference_as_percent_of_the_mean_size": 4.9, "mean_absolute_difference_in_changes_between_members_as_percent_of_their_mean_size": 17.2}, "r²SCAN-D4 against ωB97M-V": {"on_each_member's_sign": {"agree": 3, "disagree": 0}, "on_each_pair's_order": {"agree": 3, "disagree": 0}, "mean_difference": -0.123, "mean_absolute_difference_as_percent_of_the_mean_size": 7.0, "mean_absolute_difference_in_changes_between_members_as_percent_of_their_mean_size": 23.4}, "B2GP-PLYP-D3(BJ) against ωB97M-V": {"on_each_member's_sign": {"agree": 3, "disagree": 0}, "on_each_pair's_order": {"agree": 3, "disagree": 0}, "mean_difference": 0.233, "mean_absolute_difference_as_percent_of_the_mean_size": 12.6, "mean_absolute_difference_in_changes_between_members_as_percent_of_their_mean_size": 14.1}, "CCSD(T) against ωB97M-V": {"on_each_member's_sign": {"agree": 3, "disagree": 0}, "on_each_pair's_order": {"agree": 3, "disagree": 0}, "mean_difference": 0.0233, "mean_absolute_difference_as_percent_of_the_mean_size": 4.9, "mean_absolute_difference_in_changes_between_members_as_percent_of_their_mean_size": 14.8}}}]}